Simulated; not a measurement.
{"formula": "MgRhF5", "space_group": "C2/c", "property": "band gap under pressure", "method": {"name": "r²SCAN, from cells of slightly less and more volume with the shape and atoms relaxed, at 0 K", "program": "dft", "known_error": "In our tests of r²SCAN on nine mostly stiff crystals without moments, the gap's dE/d ln V was on average 1.0 eV from the measured one and its dE/dP 7 meV per GPa, though a soft crystal's error per GPa can be many times that."}, "notes": ["The remaining notes are on the crystal's structure and ground state.", "In our tests on compounds of Rh, Ir, Pd, Pt or Au with oxygen or a halogen, the gap in r²SCAN was typically 30 to 50% narrower than HSE06's, which may itself be too wide."], "caution": "Some of these results are doubtful; see the notes after them.", "structure": {"cell": {"a": 5.179, "b": 10.076, "c": 7.27, "beta": 108.71}, "sites": [["Mg", "4e", 0, 0.272, 0.25], ["Rh", "4a", 0, 0, 0], ["F", "4e", 0, 0.9174, 0.25], ["F", "8f", 0.1988, 0.1556, 0.1398], ["F", "8f", 0.1746, 0.3868, 0.4612]], "relaxed_in": "r²SCAN", "starting_structure": "a calculated one from the Alexandria database"}, "values": {"gap_slope_with_pressure_meV_per_GPa": 20.9, "gap_slope_with_log_volume_eV": -0.34, "least_direct_gap_slope_with_log_volume_eV": -0.34, "hydrostatic_bulk_modulus_GPa": 16.3}, "ground_state": {"method": "r²SCAN", "program": "dft", "energy_above_hull_meV_per_atom": 117, "band_gap_eV": 1.75, "magnetic_order": "none"}, "notes_on_the_results": {"notes": ["With 2% less and more volume (steps of 0.02 in ln V), and the shape and atoms relaxed, the pressure changes by +0.40 and −0.25 GPa, which is a bulk modulus of 16.3 GPa. Each 1% of volume changes a by 1.07%, b by −0.05% and c by 0.07%, and the angles too.", "The r²SCAN gap changes by +6 meV when squeezed and by −7 meV when stretched, so dE/d ln V is −0.34 eV and dE/dP is 20.9 meV per GPa.", "The gap stays direct, so the least direct gap has nearly the same slope.", "Its elastic constants didn't settle whether the structure is mechanically stable, and these results are for it with its symmetry kept.", "A slope of under 1 eV in the volume is within the method's error, so even its sign is unsure.", "The remaining notes are on the crystal's structure and ground state.", "The crystal's relaxation moved far from the starting structure.", "Another structure of this formula, one built by analogy with a form of MgCoF₅, in space group C2/c too but with its atoms arranged differently, lies 38 meV per atom below the crystal."]}, "run_times": {"this_property": ["r²SCAN relaxation in a fixed cell, 9 runs (14 atoms, 245 k-points): from 10 s (2 steps) to 18 s (4 steps) on 16 vCPUs (AMD EPYC), summing to 2.1 min.", "r²SCAN single point with band energies, 3 runs (14 atoms, 60 k-points): from 12 s to 13 s (both of those: bands at 54 k-points) on 4 vCPUs (AMD EPYC), summing to 38 s.", "Together these used 36 vCPU-minutes."]}}